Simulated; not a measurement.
{"formula": "Zr2TiRh2In3", "space_group": "Amm2", "property": "optical response and colour of a metal", "method": {"name": "r²SCAN", "program": "dft", "known_error": "In our tests on 21 metals, its reflectance near 633 nm missed the measured one by 4 percentage points in the median, but by 19 to 28 in copper, TiN and AuAl₂, and in an earlier test by 38 in VN."}, "notes": ["The spectrum is that of independent particles, without local fields or spin–orbit coupling. The free electrons' damping isn't calculated, but taken as 0.1 eV. The transitions between bands are smeared by 0.1 eV, and their lifetimes, which would smooth peaks and dips, are left out.", "A reflectance is a flat surface's at normal incidence, and the colour is that of its mirror reflection in daylight. They and ε are means over polarisations. The film is free-standing and has that mean ε, and the sunlight is AM1.5G. The sphere is far smaller than the wavelength, and a value for a range is a mean over photon energy.", "The lowest plasmon is taken as the first energy at which ε₁ rises through zero with an ε₂ under 2, or under 5 if that zero is sharp. The strongest peak of energy loss can lie far higher. Over 8 eV ε₁ often grazes zero, so the plasmon can be many eV wide, and another zero could have counted. Its energy hasn't been tested against measurement."], "structure": {"cell": {"a": 3.256, "b": 12.837, "c": 7.376}, "sites": [["Zr", "4d", 0, 0.2116, 0], ["Ti", "2a", 0, 0, 0.3662], ["Rh", "4e", 0.5, 0.1615, 0.2928], ["In", "2b", 0.5, 0, 0.0281], ["In", "4e", 0.5, 0.1144, 0.6712]], "relaxed_in": "r²SCAN", "starting_structure": "a calculated one from the Open Quantum Materials Database"}, "values": {"unscreened_plasma_energy_of_free_electrons_eV": 3.19, "least_unscreened_plasma_energy_over_polarisations_eV": 2.22, "polarisation_of_plasmon_and_onset": "along a", "lowest_plasmon_eV": 13.53, "interband_onset_eV": null, "reflectance_percent": {"450 nm": 53, "550 nm": 55, "633 nm": 58, "650 nm": 59}, "permittivity_at_633_nm": {"ε1": -2.0, "ε2": 24}, "interband_ε2": {"0.5 eV": 63, "0.75 eV": 49, "1 eV": 44, "1.25 eV": 37, "1.5 eV": 35, "2 eV": 23, "3 eV": 15, "5 eV": 11}, "plasmonic_quality_−ε1/ε2_at_633_nm": 0.09, "colour_CIELAB": {"L*": 79, "a*": 1, "b*": 3, "C*": 3}, "sunlight_absorbed_by_an_opaque_piece_percent": 41, "daylight_through_a_10_nm_film_percent": 21, "width_of_hyperbolic_range_eV": 0.0, "absorption_of_a_small_sphere_in_water_um2_per_um3": {"400 to 700 nm": 14, "700 to 1350 nm": 4.0}, "mean_interband_ε2_from_800_to_2500_nm": 44}, "ground_state": {"method": "r²SCAN", "program": "dft", "energy_above_hull_meV_per_atom": 20, "magnetic_order": "none"}, "notes_on_the_results": {"notes": ["The free electrons' plasma energy is 3.19 eV (4.5 along a, 2.3 along b and 2.2 along c). The plasmon is given for light polarised along a, where the crystal conducts best. That polarisation's ε₁ first rises through zero at 1.28 eV, but with an ε₂ of 27 that is too damped to count as a plasmon. The lowest zero that is sharp, or has little loss, is the plasmon at 13.53 eV.", "Up to 8 eV, the mean ε₂ of the transitions between bands has a local peak of 64 at 0.5 eV. For light polarised along a, the ε₂ of the transitions between bands is already over 1 at 0.3 eV, the lowest energy that is looked at, so no onset is given. A clear window, in which it stays under 1 just above the plasmon, is looked for only where the plasmon lies under 5 eV.", "At 633 nm, depending on the polarisation, it reflects 56% along a, 59% along b and 59% along c, a contrast of 3 points.", "The absorption of a small sphere of it in water has no strong, clear peak between 0.5 and 5 eV, but rises to 46 μm² per μm³ by 5 eV. The sphere's plasmon needs ε₁ near −3.5 and a small ε₂.", "From 2.11 eV to 3.66 eV, ε₁ is negative for one polarisation and positive for another, and that is the widest of several such stretches. But to count as hyperbolic it has to be larger in size than ε₂ in both, and no such range is 0.05 eV wide. Within that stretch it comes nearest at 2.68 eV, where ε is 2.4 + 17i along a, 0.12 + 19i along b and −2.8 + 18i along c."]}, "run_times": {"this_property": ["r²SCAN single point with independent-particle optics (8 atoms, 396 k-points, 198-point k-mesh for the optics, 127 bands, k·p interpolation between the k-points): 94 s on 4 vCPUs (AMD EPYC)."]}}